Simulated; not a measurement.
{"formula": "ZnTe", "space_group": "F-43m", "property": "point defect", "of": {"defect": "I on Te's site"}, "method": {"name": "HSE06 supercell at one k-point, with the atoms relaxed from where r²SCAN+rVV10 left them after a search in PBEsol, and corrected for its size, with r²SCAN+rVV10's changes of energy in a larger supercell of 128 atoms", "program": "VASP 6.6.1, with our DFT code for the band gap and the permittivities, and pydefect 0.10.1 for the correction", "known_error": "Twenty donors' levels were 0.13 eV from measured ones on average, but the eight deeper than 0.1 eV were 0.3 off and the worst 1.2; those tests had no larger supercell and no relaxation in the hybrid."}, "notes": ["Charges from +1 to −1 were calculated, in a supercell of 54 atoms whose images lie 12.9 Å apart. There, at one mean-value k-point, away from Γ, VASP relaxed eight defect structures with PBEsol, and then, with r²SCAN+rVV10, the best at each charge that the defect held. A relaxation stops, often at its first step in the second functional, once it is predicted to gain under 4 meV more in the first or 8 meV in the second, and that gain is counted. One that runs out of steps may have up to 50 meV left. The size correction (after Kumagai and Oba) uses a static permittivity of 10.3.", "A DX centre isn't ruled out, since the search has missed that deep state of charge −1 in other such donors. Only the nearest neighbours are listed, so longer bonds may be left out.", "A shallow level's depth isn't the hybrid's own, since the model takes its mass and permittivity from the study in r²SCAN.", "The remaining notes are on the crystal's structure and ground state.", "The gap in r²SCAN+rVV10 is typically 20 to 30% too narrow, by our tests.", "With spin–orbit coupling a gap in r²SCAN+rVV10 is usually too narrow, so it needn't be nearer the real one than the gap without."], "values": {"host_band_gap_eV": 2.32, "stable_charges": [1, 0], "transition_levels": [{"charges": "+1/0", "above_valence_band_eV": 2.3, "below_conduction_band_eV": 0.02, "kind": "shallow donor"}]}, "structure": {"cell": {"a": 6.082}, "sites": [["Zn", "4a", 0, 0, 0], ["Te", "4c", 0.25, 0.25, 0.25]], "relaxed_in": "r²SCAN+rVV10", "starting_structure": "a measured one from the Crystallography Open Database"}, "ground_state": {"method": "r²SCAN+rVV10", "program": "our DFT code", "energy_above_hull_meV_per_atom": 0, "magnetic_order": "none"}, "notes_on_the_results": {"notes": ["VASP then relaxed the perfect cell and three of the defect's structures in HSE06, on the same lattice but without dispersion forces. The perfect cell's atoms hardly moved. The valence-band top is the perfect cell's highest level, moved by r²SCAN's step from its k-point to the true top, and the gap of 2.3 eV is HSE06's by our DFT code. These values leave out spin–orbit coupling, which narrows the ground state's gap by 0.28 eV.", "With r²SCAN+rVV10, VASP also relaxed the states that are stable or nearly so in a larger supercell, of 128 atoms whose images lie 17.2 Å apart, and corrected them likewise. That changed their energies by 0.00 eV at +1. HSE06 wasn't run in that cell, and its energies at those charges are given the same changes.", "As the Fermi level rises through the gap, the defect's charge goes from +1 to 0. (+1/0) is shallow: no deeper state of its electron was found, and a hydrogen-like model with a calculated band mass of 0.13 free-electron masses binds it by roughly 0.016 eV. No negative state was found to be stable in the gap.", "Counting from the valence-band top, the study from r²SCAN+rVV10's energies, in the same gap, has (+1/0) shallow, about 0.016 eV from the conduction-band bottom by a hydrogen-like model.", "At a charge of +1, it has 4 Zn at 2.80 to 2.89 Å, where Te had 4 Zn at 2.63 Å.", "The defect's own relaxation in HSE06 gained 0.00 eV at +1, 0.00 eV at 0 and 0.00 eV at −1."]}, "run_times": {"this_property": ["Our DFT code, r²SCAN single point, 2 runs (2 atoms): 4 s (6×6×6 k-mesh) and 5 s (9×9×9 k-mesh) on 4 vCPUs (AMD EPYC).", "Our DFT code, r²SCAN single point with band energies, 3 runs (2 atoms): from 3 s (6×6×6 k-mesh, bands at 9 k-points) to 4 s (6×6×6 k-mesh, bands at 45 k-points) on 4 vCPUs (AMD EPYC), summing to 10 s.", "Our DFT code, HSE06 single point with band energies (2 atoms, 6×6×6 k-mesh, bands at 3 k-points): 14 s on 16 vCPUs (AMD EPYC).", "Our DFT code, r²SCAN DFPT Γ-point phonons, permittivity and Born charges with their ground state (2 atoms, 7×7×7 k-mesh, 7×7×7 k-mesh for the density and further k-points of its own for the field's response): 13 s on 4 vCPUs (AMD EPYC).", "pydefect, finite-size charge corrections, 15 runs: 2 to 3 s each on 4 vCPUs (AMD EPYC), summing to 41 s.", "Its runs, timed or not, include those on the perfect crystal, and the semilocal search for the defect's structures."]}}